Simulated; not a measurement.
{"formula": "Y4N2Te2Se", "space_group": "C2/m", "property": "dielectric response", "method": {"name": "r²SCAN perturbation theory, at 0 K", "program": "dft", "known_error": "In our tests against measurements, in r²SCAN, electronic permittivities of main-group and closed-shell compounds were typically 4% too high (65 crystals), and static ones from 20 to 40 were 16% off (20, mostly measured at room temperature)."}, "notes": ["In our tests on crystals that have gaps under 1.5 eV and no Pb or Bi, the electronic permittivity was up to 40% off.", "The indices and the reflectance, at normal incidence, hold well below the gap and above the vibrations, and the polarisability is by Clausius and Mossotti's relation. A single permittivity is a mean over directions, and the single index and the reflectance follow from the mean electronic permittivity. The principal indices are listed lowest first, and the birefringence is their spread.", "Tensors have x along a and y in the plane of a and b, and a Born tensor is that of the atom at its site's listed position, with a row for each direction of the field. An element's sites are numbered in the structure's order.", "The listed frequencies are harmonic, at Γ and transverse, with each degenerate set given once. Stability away from Γ wasn't calculated.", "The values leave out spin–orbit coupling."], "caution": "Some of these results are doubtful; see the notes after them.", "values": {"static_permittivity": 25.6, "electronic_permittivity": 8.2, "ionic_permittivity": 17.4, "refractive_index": 2.86, "principal_refractive_indices": [2.693, 2.85, 3.035], "birefringence": 0.342, "reflectance_below_the_gap": 0.233, "electronic_polarisability_Å3_per_formula_unit": 36.8, "static_permittivity_tensor": [[28.0, 0, 7.3], [0, 29.2, 0], [7.3, 0, 19.7]], "electronic_permittivity_tensor": [[8.11, 0, -0.11], [0, 9.21, 0], [-0.11, 0, 7.27]], "born_charges_e": [{"site": "Y1", "mean": 3.96, "tensor": [[4.36, 0, -0.01], [0, 4.24, 0], [0.01, 0, 3.29]]}, {"site": "Y2", "mean": 3.93, "tensor": [[3.78, 0, 0.26], [0, 4.05, 0], [0.18, 0, 3.95]]}, {"site": "N", "mean": -3.76, "tensor": [[-4.07, 0, -0.88], [0, -3.7, 0], [-0.72, 0, -3.52]]}, {"site": "Te", "mean": -2.73, "tensor": [[-2.69, 0, 0.21], [0, -3.11, 0], [0.11, 0, -2.39]]}, {"site": "Se", "mean": -2.79, "tensor": [[-2.77, 0, 0.85], [0, -2.95, 0], [0.84, 0, -2.65]]}], "infrared_active_frequencies_cm-1": [50, 66, 97, 109, 122, 137, 175, 182, 228, 387, 459, 567], "permittivity_that_each_adds": [5.84, 4.51, 1.24, 0.05, 0.68, 0.6, 0.93, 0.99, 0.07, 1.17, 0.58, 0.77], "other_optical_frequencies_cm-1": [51, 82, 94, 121, 125, 149, 153, 206, 231, 419, 446, 641], "highest_polar_longitudinal_frequency_cm-1": 652}, "structure": {"cell": {"a": 15.64, "b": 4.013, "c": 7.263, "beta": 106.5}, "sites": [["Y", "4i", 0.2104, 0, 0.1482], ["Y", "4i", 0.446, 0, 0.2262], ["N", "4i", 0.3233, 0, 0.0119], ["Te", "4i", 0.1344, 0, 0.5374], ["Se", "2a", 0, 0, 0]], "relaxed_in": "r²SCAN", "starting_structure": "a calculated one from the Alexandria database"}, "ground_state": {"method": "r²SCAN", "program": "dft", "energy_above_hull_meV_per_atom": 48, "magnetic_order": "none"}, "notes_on_the_results": {"notes": ["The k-mesh may be coarse for the vibrations. It wasn't refined further, since a small error in their forces would change the static permittivity by under 4%.", "The least direct gap is only 0.79 eV in r²SCAN, whose gaps are usually too narrow, so the electronic permittivity and the figures that grow with it may be too large. In our tests r²SCAN's ε∞ was 7% above measurement in GaAs, but 29% in Cu₂O, whose band edge has d states.", "Of the 17.4 that the ions add to the mean permittivity, 5.84 comes from the vibration at 50 cm⁻¹ (kinetic energy 60% Te and 34% Y) and 4.51 from that at 66 cm⁻¹ (59% Te and 36% Y). The polar vibrations' mean frequency, weighted by what each adds and taken over inverse squares, is 69 cm⁻¹.", "The lowest optical vibration's kinetic energy is 60% Te and 34% Y, and the highest one's 95% N.", "The structure's symmetry forbids piezoelectricity.", "The remaining notes are on the crystal's structure and ground state.", "Without spin–orbit coupling, a narrow gap in r²SCAN of a compound of Sb, Te, Hg or Tl can be too wide as well as too narrow."]}, "run_times": {"this_property": ["r²SCAN DFPT Γ-point phonons, permittivity and Born charges with their ground state (9 atoms, 200 k-points, further k-points of its own for the field's response): 74 s on 16 vCPUs (AMD EPYC)."]}}